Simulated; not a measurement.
{"formula": "C14H15NO4", "space_group": "C2/c", "property": "effective masses", "method": {"name": "r²SCAN+rVV10 without spin–orbit coupling or phonons, as the bare bands' conductivity masses, averaged over each edge's carriers at 300 K", "program": "The DFT code and BoltzTraP2 26.3.1", "known_error": "We have no test on crystals of molecules or on bands as narrow as its electrons', whose masses depend strongly on the functional, and whose real carriers often hop as small polarons."}, "notes": ["A carrier's mass is the harmonic mean over directions.", "The distance to the next band is the least at one k-point, among the states within 0.1 eV of the edge.", "Values are capped at 50 mₑ. A heavier mass is only rough, and the interpolation's noise can make it far too light.", "Coordinates of k are in the reciprocal axes of the conventional cell.", "The remaining notes are on the crystal's structure and ground state.", "In a crystal of molecules, the gap in r²SCAN+rVV10 was typically 35 to 45% narrower than by G₀W₀ in our tests."], "caution": "Some of these results are doubtful; see the notes after them.", "structure": {"cell": {"a": 28.912, "b": 3.709, "c": 11.313, "beta": 94.11}, "sites": [["C", "8f", 0.0689, 0.1186, 0.4877], ["C", "8f", 0.1159, 0.1931, 0.5444], ["C", "8f", 0.1279, 0.1105, 0.6629], ["C", "8f", 0.1488, 0.3463, 0.4749], ["C", "8f", 0.1728, 0.1758, 0.7103], ["C", "8f", 0.1933, 0.4141, 0.5229], ["C", "8f", 0.2055, 0.3269, 0.6407], ["H", "4a", 0, 0, 0], ["H", "8f", 0.0176, 0.2513, 0.6938], ["H", "8f", 0.0232, 0.4289, 0.3002], ["H", "8f", 0.1026, -0.0084, 0.7175], ["H", "8f", 0.1385, 0.4118, 0.3835], ["H", "8f", 0.1822, 0.1058, 0.802], ["H", "8f", 0.2187, 0.4651, 0.9689], ["H", "8f", 0.2405, 0.377, 0.6784], ["O", "8f", 0.0371, 0.0222, 0.5566], ["O", "8f", 0.0615, 0.1476, 0.3787], ["N", "4e", 0, 0.5901, 0.25]], "relaxed_in": "r²SCAN+rVV10", "starting_structure": "a measured one from the Crystallography Open Database"}, "values": {"electron_mass_mₑ": 3.6, "electron_masses_by_direction_mₑ": {"along b": 2.2, "at 2° from c": 2.8, "at 2° from the normal to the bc plane": 41}, "electron_density_of_states_mass_mₑ": 3.5, "effective_density_of_conduction_states_at_300_K_per_cm3": 1.7e+20, "conduction_bottom_at": "zone-boundary point k = (0.5, 0.5, 0)", "distance_to_the_next_conduction_band_eV": 0.04, "hole_mass_mₑ": 2.7, "hole_masses_by_direction_mₑ": {"along b": 0.93, "at 2° from c": 28, "at 2° from the normal to the bc plane": "over 50"}, "hole_density_of_states_mass_mₑ": 5.1, "effective_density_of_valence_states_at_300_K_per_cm3": 2.9e+20, "valence_top_at": "zone-boundary point k = (1, 0, 0)", "distance_to_the_next_valence_band_eV": 0.0}, "ground_state": {"method": "r²SCAN+rVV10", "program": "dft", "energy_above_hull_meV_per_atom": 131, "magnetic_order": "none"}, "notes_on_the_results": {"notes": ["Holes, whose edge lies at the zone-boundary point k = (1, 0, 0): 0.93 mₑ along b, 28.3 at 2° from c and 530 at 2° from the normal to the bc plane, with a harmonic mean of 2.69. Their density-of-states mass, with all bands and valleys, is 5.09 mₑ. At the edge's own wavevector, the next band lies 0.03 eV lower. Among the states within 0.1 eV of the edge, that vertical distance falls to zero.", "HSE06 puts the valence top at Γ, so the holes' masses may differ from these.", "The remaining notes are on the crystal's structure and ground state.", "Its volume ends 6% smaller than in the measured structure from which it began. The calculation leaves out thermal and zero-point expansion."]}, "run_times": {"this_property": ["r²SCAN+rVV10 single point with band energies, 5 runs (68 atoms, 24 k-points): from 10 s (bands at 1 k-point) to 81 s (bands at 320 k-points) on 16 vCPUs (Intel Xeon), summing to 3.6 min.", "BoltzTraP2, band interpolation and Boltzmann transport (68 atoms, 13 bands, 130 irreducible k-points): 3 s on 4 vCPUs (Intel Xeon).", "Together these used 59 vCPU-minutes."]}}